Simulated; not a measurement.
{"formula": "Ca2Ir4ZnGa3", "space_group": "P-4m2", "property": "optical response and colour of a metal", "method": {"name": "r²SCAN", "program": "dft", "known_error": "In our tests on 21 metals, its reflectance near 633 nm missed the measured one by 4 percentage points in the median, but by 19 to 28 in copper, TiN and AuAl₂, and in an earlier test by 38 in VN."}, "notes": ["The spectrum is that of independent particles, without local fields or spin–orbit coupling. The free electrons' damping isn't calculated, but taken as 0.1 eV. The transitions between bands are smeared by 0.1 eV, and their lifetimes, which would smooth peaks and dips, are left out.", "A reflectance is a flat surface's at normal incidence, and the colour is that of its mirror reflection in daylight. They and ε are means over polarisations. The film is free-standing and has that mean ε, and the sunlight is AM1.5G. The sphere is far smaller than the wavelength, and a value for a range is a mean over photon energy.", "The lowest plasmon is taken as the first energy at which ε₁ rises through zero with an ε₂ under 2, or under 5 if that zero is sharp. The strongest peak of energy loss can lie far higher. Over 8 eV ε₁ often grazes zero, so the plasmon can be many eV wide, and another zero could have counted. Its energy hasn't been tested against measurement."], "values": {"unscreened_plasma_energy_of_free_electrons_eV": 3.49, "least_unscreened_plasma_energy_over_polarisations_eV": 2.43, "polarisation_of_plasmon_and_onset": "across c", "lowest_plasmon_eV": 14.08, "interband_onset_eV": null, "reflectance_percent": {"450 nm": 56, "550 nm": 57, "633 nm": 59, "650 nm": 59}, "permittivity_at_633_nm": {"ε1": -3.8, "ε2": 22}, "interband_ε2": {"0.5 eV": 63, "0.75 eV": 49, "1 eV": 37, "1.25 eV": 26, "1.5 eV": 27, "2 eV": 21, "3 eV": 12, "5 eV": 4.8}, "plasmonic_quality_−ε1/ε2_at_633_nm": 0.17, "colour_CIELAB": {"L*": 80, "a*": 0, "b*": 1, "C*": 1}, "sunlight_absorbed_by_an_opaque_piece_percent": 40, "daylight_through_a_10_nm_film_percent": 22, "width_of_hyperbolic_range_eV": 0.0, "absorption_of_a_small_sphere_in_water_um2_per_um3": {"400 to 700 nm": 16, "700 to 1350 nm": 5.0}, "mean_interband_ε2_from_800_to_2500_nm": 39}, "structure": {"cell": {"a": 4.207, "c": 10.197}, "sites": [["Ca", "2g", 0, 0.5, 0.2432], ["Ir", "1a", 0, 0, 0], ["Ir", "1b", 0.5, 0.5, 0], ["Ir", "2g", 0, 0.5, 0.6315], ["Zn", "1c", 0.5, 0.5, 0.5], ["Ga", "1d", 0, 0, 0.5], ["Ga", "2g", 0, 0.5, 0.8714]], "relaxed_in": "r²SCAN", "starting_structure": "a calculated one from the Alexandria database"}, "ground_state": {"method": "r²SCAN", "program": "dft", "energy_above_hull_meV_per_atom": 24, "magnetic_order": "none"}, "notes_on_the_results": {"notes": ["The free electrons' plasma energy is 3.49 eV (3.9 across c and 2.4 along c). The plasmon is given for light polarised across c, where the crystal conducts best. That polarisation's ε₁ first rises through zero at 1.36 eV, but with an ε₂ of 23 that is too damped to count as a plasmon. The lowest zero that is sharp, or has little loss, is the plasmon at 14.08 eV.", "For light polarised across c, the ε₂ of the transitions between bands is already over 1 at 0.3 eV, the lowest energy that is looked at, so no onset is given. A clear window, in which it stays under 1 just above the plasmon, is looked for only where the plasmon lies under 5 eV.", "At 633 nm, depending on the polarisation, it reflects 57% across c and 62% along c, a contrast of 6 points by the unrounded values.", "The absorption of a small sphere of it in water has no strong, clear peak between 0.5 and 5 eV, but rises to 89 μm² per μm³ by 5 eV. The sphere's plasmon needs ε₁ near −3.5 and a small ε₂.", "From 5.82 eV to 7.58 eV, ε₁ is negative for one polarisation and positive for another, and that is the widest of several such stretches. But to count as hyperbolic it has to be larger in size than ε₂ in both, and no such range is 0.05 eV wide. Within that stretch it comes nearest at 6.68 eV, where ε is 0.66 + 3.7i across c and −0.51 + 4.4i along c."]}, "run_times": {"this_property": ["r²SCAN single point with independent-particle optics (10 atoms, 300 k-points, 75-point k-mesh for the optics, 155 bands, k·p interpolation between the k-points): 92 s on 4 vCPUs (AMD EPYC)."]}}